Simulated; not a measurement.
{"formula": "Y5Co", "space_group": "C2/m", "property": "relaxed structure and formation energy", "method": {"name": "r²SCAN", "program": "dft", "known_error": "On magnetic metals in our tests, it missed measured formation enthalpies by 0.08 eV per atom and volumes by 2% on average. Its competing phases and elements may have used any of our builds. Put on one zero, their energies agreed within 0.13 meV per atom in nine of ten, but about one magnetic run in fifty ended in another state."}, "notes": ["A learned potential took the relaxation's first steps, and DFT finished it. No distortion of lower symmetry was looked for, except any that an order of spins or orbitals brings, so the crystal may be unstable against one.", "The hull is built from a list of measured and predicted phases of these elements, in the same method. Most of those were relaxed by a learned potential and then loosely by DFT, which in a few left the potential's cell as it was.", "In our tests the cohesive energies of 22 transition metals missed by 0.4 eV per atom on average, and a compound carries its elements' errors in proportion.", "The states at the Fermi level are averaged over about 0.1 eV.", "A label such as Y1 counts that element's sites, in the structure's order.", "The formation energy is relative to hcp Y (ferromagnetic in r²SCAN, unlike the real metal; the moments lower that metal by about 40 meV per Y atom) and ferromagnetic fcc Co (lower in r²SCAN than its usual form).", "Our list of phases has no other structure of this formula, so none was compared.", "r²SCAN puts the magnetic metals Cr, Fe and Co too low in energy beside many of their compounds, so one that has been made can seem unstable, most of all where that element is among its competing phases. In our tests, the formation energies of CoSb, Co₂P, Zr₂Co, HfCo₂, FeGe, FeSi and Cr₃Si lay about 0.1 to 0.2 eV per atom above measured ones, but those of Pt's alloys with Cr or Fe (CrPt₃, FePt, FePt₃ and Fe₃Pt) lay about as far below.", "r²SCAN can give a metal moments that are too large, or that the real one lacks, and can choose the wrong order."], "structure": {"cell": {"a": 12.271, "b": 3.577, "c": 8.514, "beta": 112.08}, "sites": [["Y", "2a", 0, 0, 0], ["Y", "4i", 0.3353, 0, 0.2175], ["Y", "4i", 0.3705, 0, 0.6311], ["Co", "2c", 0, 0, 0.5]], "relaxed_in": "r²SCAN", "before_relaxation": {"source": "a calculated one from the Alexandria database", "space_group": "C2/m", "cell": {"a": 12.036, "b": 3.575, "c": 8.377, "beta": 110.91}, "sites": [["Y", "2a", 0, 0, 0], ["Y", "4i", 0.3307, 0, 0.2082], ["Y", "4i", 0.3742, 0, 0.6223], ["Co", "2c", 0, 0, 0.5]]}}, "values": {"formation_energy_eV_per_atom": 0.006, "energy_above_hull_meV_per_atom": 44, "cohesive_energy_eV_per_atom": 4.22, "band_gap_eV": 0.0, "states_at_fermi_level_per_eV_per_atom": 0.68, "unenhanced_sommerfeld_coefficient_mJ_per_K2_per_mol_of_atoms": 1.61, "density_g_per_cm3": 4.83, "volume_Å3_per_atom": 28.86, "magnetic_order": "antiferromagnetic", "kind_of_order_is_decided_in_this_method": true, "net_moment_μB_per_formula_unit": 0.0, "dimensions_of_bonding": 3, "is_polar": false, "nearest_neighbours_Å": {"Y–Co": 2.88, "Y–Y": 3.35}, "neighbours": {"Y1": "12 Y at 3.44 to 3.82 Å", "Y2": "2 Co at 3.07 Å and 11 Y at 3.35 to 3.93 Å", "Y3": "2 Co at 2.88 Å (77° apart) and 10 Y at 3.35 to 3.70 Å [anticuboctahedron]", "Co": "8 Y (4 at 2.88 and 4 at 3.07 Å) [cube]"}, "shortest_distances_of_other_pairs_Å": {"Co–Co": 3.58}, "lowest_mixture_of_other_formulas": [{"formula": "Y", "share_of_atoms": 0.667}, {"formula": "YCo", "space_group": "R-3m", "share_of_atoms": 0.333, "formation_energy_eV_per_atom": -0.116, "structure_is_from": "the Materials Project"}], "energy_above_that_mixture_meV_per_atom": 44}, "run_times": {"relaxation_and_ground_state": ["The learned potential PET-OMat, first guess at the structure, which DFT may not use (6 atoms): 6 s on 4 vCPUs (AMD EPYC).", "r²SCAN single point, 2 runs (6 atoms): 13 s (288 k-points, light settings) and 15 s (60 k-points, spin-polarised) on 4 vCPUs.", "r²SCAN single point, 14 runs (spin-polarised): from 8 s (6 atoms, 288 k-points, light settings) to 3.3 min (24 atoms, 72 k-points, light settings) on 16 vCPUs (AMD EPYC), summing to 12 min.", "r²SCAN relaxation, 2 runs (spin-polarised): 38 s (6 atoms, 288 k-points, 7 steps) and 40 s (12 atoms, 135 k-points, 5 steps) on 16 vCPUs (AMD EPYC).", "r²SCAN single point with band energies (12 atoms, 300 k-points, bands at 203 k-points, spin-polarised): 65 s on 16 vCPUs (AMD EPYC).", "Together these used 3.7 vCPU-hours."]}}